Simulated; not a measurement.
{"material": "amorphous Sb₂₇Ge₅Te₅₆S₁₂", "family": "infrared chalcogenide glasses", "design": {"base": "Te", "second": "S", "second_percent": 12, "third": "Ge", "third_percent": 5, "fourth": "Sb", "fourth_percent": 27}, "nominal_atomic_percent": {"Ge": 5.0, "S": 12.0, "Sb": 27.0, "Te": 56.0}, "method": "One cell of this glass, which learned potentials quenched from the melt and DFT then relaxed. One cell's values scatter about the glass's. The melts were cooled under a load, which was chosen to bring six trial glasses near their measured densities. So fast a quench leaves more disorder than a real glass has, and the composition may really crystallise or unmix. VASP then calculated the cells in r²SCAN+rVV10 at one k-point, without spin. A cell counts as relaxed if no force is over 0.15 eV/Å. A learned potential proposes how the ions follow a strain or a field, and directions in which it slides are pinned. That can leave one cell's modulus a fifth too high. The moduli are Voigt's averages, an upper bound. Neighbours are counted within 0.4 Å of the sum of their covalent radii but not across four-membered rings, and their means are over the atoms. The mean bond length averages each kind of bond's median. The formation energy is from the elements' crystals and molecules, whose runs had their own cutoff and k-meshes, with no correction. The electrons' responses are plain r²SCAN's. The spectrum is of independent electrons on a finer mesh, with the empty bands raised by HSE06's shift. Tauc's line is fitted where α is 100,000 to 400,000 per cm. The index is at 1550 nm, from that spectrum alone. The index leaves out the defects' absorption, below the Tauc gap or under 0.25 eV in r²SCAN. A nearly gapless cell's index can be a fifth from the others'.", "check_against_measurements": {"summary": "Against measurements on chalcogenide films and glasses, this method's mean error, and its root-mean-square error in a change, were: density 3% low and 4% (32 cases, and 1 with no value); Young's modulus 14% low and 20% (32 cases); index 7% high and 11% (18 cases); dielectric constant κ 4% high and 24% (8 cases, and 2 with no value); Tauc gap 22% low and 29% (27 cases). Over amorphous materials of all sorts, they were 1% high and 2% for 50 bond lengths, and 1% high and 13% for 53 coordination numbers. Between like materials the Tauc gap did no better than predicting no change. There were too few cases to judge dielectric constant κ. No formation energy or thermal conductivity was compared.", "properties": {"density": {"bar": "met", "least_change_taken_as_resolved": "10%"}, "Young's modulus": {"bar": "missed, with an error in a change of 20%, against a bar of 13% and 44% for predicting no change", "least_change_taken_as_resolved": "22%"}, "refractive index": {"bar": "missed, with an error in a change of 11%, against a bar of 3.5% and 22% for predicting no change", "least_change_taken_as_resolved": "13%"}, "mean bond length": {"bar": "missed, with an error in a change of 2.7% among films, against a bar of 2% and 22% for predicting no change", "least_change_taken_as_resolved": "4%"}, "mean coordination number": {"bar": "missed, with an error in a change of 13% (15% among films), against a bar of 10% and 69% for predicting no change", "least_change_taken_as_resolved": "17%"}}, "failed": {"Tauc gap, between like materials": "an error in a change of 29%, against a bar of 9% and 24% for predicting no change"}}, "atoms_in_the_cell": {"Ge": 5, "S": 12, "Sb": 28, "Te": 57}, "density_g_per_cm3": 5.513, "youngs_modulus_gpa": 22.447, "mean_coordination": 2.412, "mean_bond_length_angstrom": 2.759, "formation_energy_ev_per_atom": -0.023, "static_dielectric_constant": 37.47, "refractive_index": 4.514, "tauc_gap_ev": 0.862, "bulk_modulus_gpa": 17.338, "shear_modulus_gpa": 8.739, "electronic_dielectric_constant": 17.531, "hse06_gap_between_levels_at_gamma_ev": 0.588, "failures": [], "structure_from_the_learned_potential": {"cubic_cell_side_angstrom": 14.969, "positions_angstrom": {"Ge": [[7.485, 5.679, 0.438], [10.267, 5.455, 2.808], [3.409, 12.088, 6.558], [8.494, 8.947, 0.132], [13.105, 0.583, 7.652]], "S": [[9.02, 10.336, 1.797], [10.556, 0.061, 2.828], [7.649, 3.689, 8.409], [13.459, 1.971, 14.732], [10.701, 7.961, 11.053], [11.428, 1.962, 8.108], [4.941, 14.061, 13.71], [14.541, 14.422, 12.132], [5.209, 13.257, 7.293], [0.207, 8.691, 7.791], [14.288, 3.822, 5.36], [6.853, 0.499, 1.732]], "Sb": [[4.958, 11.422, 13.313], [6.242, 13.802, 5.089], [9.804, 5.973, 9.923], [11.489, 0.437, 14.691], [4.927, 1.41, 11.799], [8.063, 8.882, 3.722], [6.761, 9.932, 7.482], [0.009, 7.341, 2.086], [12.758, 8.16, 9.534], [12.924, 3.661, 9.231], [1.578, 3.935, 0.972], [14.194, 1.89, 12.404], [14.074, 10.265, 6.06], [11.045, 13.982, 5.003], [1.635, 7.365, 5.708], [8.973, 2.047, 3.256], [7.992, 13.157, 1.897], [7.534, 1.209, 14.318], [1.764, 3.389, 5.106], [0.948, 10.882, 0.019], [6.903, 8.807, 11.215], [6.137, 5.47, 9.475], [4.323, 14.358, 1.165], [13.302, 2.627, 3.471], [6.003, 2.063, 7.658], [1.281, 10.025, 9.621], [1.953, 14.342, 12.868], [2.758, 5.428, 11.829]], "Te": [[8.788, 13.637, 14.188], [11.699, 11.435, 3.893], [5.123, 3.584, 5.366], [13.79, 10.721, 10.77], [4.297, 9.673, 6.143], [13.32, 12.445, 1.83], [2.117, 0.917, 6.669], [10.533, 7.693, 4.296], [7.497, 7.3, 6.717], [7.036, 0.065, 10.462], [1.773, 5.162, 7.473], [5.633, 11.392, 10.558], [8.097, 0.726, 6.13], [12.047, 11.964, 14.427], [3.265, 14.735, 10.299], [13.45, 5.023, 1.545], [12.412, 13.149, 8.378], [7.64, 5.681, 12.001], [14.051, 5.721, 13.222], [3.809, 7.628, 10.263], [9.025, 1.894, 11.306], [6.141, 8.021, 0.744], [2.211, 11.431, 12.466], [4.801, 6.087, 6.707], [1.135, 10.367, 4.061], [11.291, 4.218, 11.545], [8.483, 11.097, 5.492], [9.873, 10.722, 9.756], [9.631, 13.252, 8.619], [4.306, 3.011, 1.407], [10.123, 6.887, 0.135], [1.9, 2.522, 13.263], [2.344, 12.887, 4.296], [11.929, 5.805, 7.706], [4.253, 0.676, 4.328], [11.036, 9.401, 7.591], [7.574, 5.058, 2.998], [1.326, 7.152, 14.319], [4.052, 3.51, 9.9], [1.329, 12.441, 8.154], [13.836, 7.557, 4.959], [1.108, 1.701, 2.614], [12.947, 9.39, 13.723], [5.469, 11.846, 1.861], [0.208, 5.865, 10.636], [8.363, 10.436, 13.021], [9.784, 2.718, 0.318], [11.219, 0.24, 11.837], [1.453, 13.511, 0.953], [12.124, 8.6, 1.317], [4.779, 8.236, 13.01], [2.955, 9.362, 1.104], [2.391, 5.991, 3.208], [13.686, 0.036, 5.123], [5.599, 4.187, 14.228], [0.324, 1.381, 8.79], [10.752, 3.584, 4.84]]}}, "structure_relaxed_by_dft": {"cubic_cell_side_angstrom": 15.1, "positions_angstrom": {"Ge": [[7.431, 5.889, 0.616], [10.382, 5.594, 2.866], [3.446, 12.226, 6.677], [8.343, 9.149, 0.262], [13.342, 0.494, 7.613]], "S": [[8.944, 10.508, 1.919], [10.626, 0.055, 2.94], [7.772, 3.71, 8.52], [13.806, 1.755, 14.966], [10.941, 8.032, 11.247], [11.588, 1.834, 7.934], [5.059, 14.083, 13.766], [14.721, 14.616, 12.17], [5.231, 13.45, 7.379], [0.13, 8.851, 7.807], [14.372, 3.861, 5.421], [6.955, 0.562, 1.674]], "Sb": [[4.875, 11.445, 13.373], [6.226, 13.887, 5.129], [9.873, 6.218, 9.95], [11.661, 0.523, 14.908], [5.176, 1.072, 12.039], [8.017, 8.897, 3.877], [6.82, 9.982, 7.584], [0.227, 7.543, 1.901], [12.93, 8.182, 9.663], [12.94, 3.709, 8.95], [1.835, 3.975, 0.94], [14.37, 1.958, 12.599], [14.05, 10.435, 6.081], [11.271, 14.096, 5.077], [1.582, 7.533, 5.74], [9.081, 2.014, 3.356], [8.024, 13.255, 1.916], [7.75, 1.214, 14.48], [1.721, 3.471, 5.199], [0.852, 11.152, 0.083], [6.921, 8.861, 11.349], [6.255, 5.45, 9.651], [4.347, 14.631, 1.132], [13.445, 2.817, 3.379], [6.132, 2.103, 7.726], [1.328, 10.117, 9.596], [1.967, 14.441, 12.907], [2.83, 5.235, 11.912]], "Te": [[8.959, 13.713, 14.359], [11.787, 11.569, 3.818], [5.182, 3.652, 5.466], [13.938, 10.618, 10.897], [4.273, 9.761, 6.373], [13.294, 12.645, 1.703], [2.118, 1.024, 6.77], [10.62, 7.85, 4.296], [7.529, 7.388, 6.644], [7.272, 15.006, 10.557], [1.772, 5.344, 7.545], [5.572, 11.376, 10.637], [8.157, 0.656, 6.161], [11.976, 11.882, 14.477], [3.408, 14.794, 10.393], [13.283, 5.285, 1.756], [12.621, 13.208, 8.421], [7.753, 5.714, 12.185], [14.14, 5.544, 13.286], [3.799, 7.563, 10.354], [9.247, 1.847, 11.153], [6.001, 8.131, 0.836], [2.077, 11.491, 12.592], [4.813, 6.118, 6.808], [1.081, 10.605, 4.163], [11.369, 4.261, 11.33], [8.504, 11.139, 5.571], [9.982, 10.819, 9.965], [9.836, 13.313, 8.748], [4.481, 3.131, 1.452], [10.005, 7.042, 0.155], [2.035, 2.497, 13.369], [2.509, 13.006, 4.362], [11.751, 5.877, 7.637], [4.341, 0.688, 4.252], [11.12, 9.459, 7.809], [7.704, 5.109, 3.094], [1.216, 7.116, 14.27], [4.241, 3.45, 10.074], [1.347, 12.605, 8.241], [13.953, 7.768, 4.889], [1.097, 1.857, 2.645], [13.125, 9.394, 13.969], [5.444, 12.089, 1.792], [0.253, 5.6, 10.728], [8.187, 10.598, 13.224], [9.959, 2.807, 0.382], [11.392, 0.293, 12.021], [1.48, 13.754, 1.028], [12.138, 8.693, 1.417], [4.699, 8.213, 13.003], [2.724, 9.41, 1.173], [2.358, 6.108, 3.232], [13.944, 15.07, 5.101], [5.964, 4.154, 14.344], [0.367, 1.296, 8.89], [10.835, 3.745, 4.824]]}}, "run_times": ["melt and quench on a learned NEP in LAMMPS, and an anneal on PET-MAD-S 1.6, 6 runs (98 to 102 atoms): 839 to 1,278 s each on 4 vCPUs (AMD EPYC, Intel Xeon).", "r²SCAN+rVV10 relaxation in VASP, 6 runs (98 to 102 atoms): 740 to 1,997 s each on 16 vCPUs (AMD EPYC, Intel Xeon).", "r²SCAN response to a field in VASP, 2 runs (98 to 102 atoms): 2,715 to 3,715 s each on 16 vCPUs (Intel Xeon).", "r²SCAN+rVV10 force constants in VASP, 2 runs (98 to 102 atoms): 660 to 1,075 s each on 16 vCPUs (AMD EPYC).", "r²SCAN+rVV10 elastic constants in VASP, 6 runs (98 to 102 atoms): 1,217 to 2,057 s each on 16 vCPUs (AMD EPYC, Intel Xeon).", "HSE06 levels in VASP, 4 runs (98 to 102 atoms): 179 to 426 s each on 16 vCPUs (AMD EPYC, Intel Xeon).", "r²SCAN optical spectrum in VASP, 4 runs (98 to 102 atoms): 563 to 1,121 s each on 16 vCPUs (AMD EPYC, Intel Xeon).", "r²SCAN response to a field in VASP, with no result, 2 runs: 86 to 11,153 s each on 16 vCPUs (AMD EPYC, Intel Xeon)."]}